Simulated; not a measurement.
{"formula": "NiP2", "space_group": "C2/c", "property": "relaxed structure and ground state", "method": {"name": "PBEsol", "program": "dft", "in_general": "The crystal is relaxed with density functional theory in a plane-wave PAW code, using PBEsol, a GGA functional, with spin. DFT starts from a learned potential's guess (PET-MAD or PET-OMat) where that lies near the starting structure, and from the starting structure too where the guess goes far. A few collinear magnetic orders are tried wherever a moment survives, and the relaxation keeps the starting symmetry unless such an order lowers it. All this is at 0 K, for perfectly ordered crystals, without zero-point energy, spin–orbit coupling, a Hubbard U or long-range dispersion forces."}, "values": {"volume_Å3_per_atom": 14.21, "density_g_per_cm3": 4.7, "formation_energy_eV_per_atom": -0.435, "band_gap_eV": 0.21, "least_direct_gap_eV": 0.23, "magnetic_order": "none"}, "structure": {"cell": {"a": 6.329, "b": 5.565, "c": 5.576, "beta": 119.76}, "sites": [["Ni", "4c", 0.25, 0.25, 0], ["P", "8f", 0.2006, 0.1134, 0.3349]], "relaxed_in": "PBEsol", "starting_structure": "a measured one from the Crystallography Open Database", "before_relaxation": {"space_group": "C2/c", "cell": {"a": 6.352, "b": 5.604, "c": 5.621, "beta": 119.62}, "sites": [["Ni", "4c", 0.25, 0.25, 0], ["P", "8f", 0.1995, 0.1153, 0.3361]]}}, "measured": ["Measured at an unlisted temperature: a = 6.352 Å, b = 5.604 Å, c = 5.621 Å and β = 119.62° (Kristallografiya 45, 974, 2000; COD 1526196). The relaxed volume is 2.0% smaller. In the measured cell, the relaxed fractional coordinates put every atom within 0.02 Å of its measured place."], "notes_on_the_results": {"notes": ["Relaxed NiP₂: space group C2/c, 6 atoms in the primitive cell, 14.21 Å³ per atom, 4.70 g/cm³", "Neighbours: Ni has 4 P at 2.18 Å [NiP₄ square]. P has 2 Ni at 2.18 Å and 2 P at 2.22 and 2.23 Å. The shortest Ni–Ni distance is 3.00 Å.", "Formation energy: −0.435 eV per atom, from ferromagnetic fcc Ni (space group Fm-3m) and black P (space group Cmce; measured enthalpies start from red P or else from white P, which lies higher).", "Magnetism: no moments survive from a start with parallel spins.", "Band gap (PBEsol): 0.21 eV, indirect, from a point near k = (0.44, 0.22, −0.44) to a point near k = (0.5, 0.01, −0.6). The least direct gap is 0.23 eV, at a point near k = (0.44, 0, −0.44). Here k is in the reciprocal axes of the conventional cell."]}, "run_times": {"this_calculation": ["PBEsol single point, 3 runs (6 atoms): from 6 s (96 k-points, spin-polarised) to 9 s (480 k-points) on 4 vCPUs (Intel Xeon), summing to 23 s.", "PBEsol relaxation (6 atoms, 216 k-points, 7 steps): 10 s on 4 vCPUs (Intel Xeon).", "PBEsol single point with band energies, 5 runs (6 atoms, 240 k-points): from 5 s (bands at 121 k-points) to 13 s (bands at 398 k-points) on 4 vCPUs (Intel Xeon), summing to 36 s.", "Together these used 4.6 vCPU-minutes."]}}